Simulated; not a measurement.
{"material": "amorphous Ti₀.₈B₀.₂O₁.₆₃N₀.₁₈ on SiGe", "family": "amorphous insulators on silicon, germanium and other cubic channels", "design": {"channel": "SiGe", "host": "Ti", "guest": "B", "share": 0.2, "nitrogen": 0.1}, "what": "one cell of amorphous Ti₀.₈B₀.₂O₁.₆₃N₀.₁₈", "formula": "Ti32B8N8O64", "method": "Quenched from the melt with the learned potential PET-MAD, which also gave the vibrations, and relaxed with its cell in r²SCAN (our DFT code). The gap with vibrations is from one snapshot, so its difference from the gap at rest is noisy. A gap is at Γ. It passes over one filled level for every 20 anions, and up to as many empty ones that are spread over fewer than ten atoms. The number of empty levels that are passed over is 2 in r²SCAN, 0 in HSE06, and in dielectric-dependent PBE0 0 at rest and 3 in the snapshot. So those four gaps may not all end on the same level. With no empty level passed over in each, and the same filled ones, the gaps would be 3.02, 4.12, 4.59 and 4.13 eV. Our DFT code is version 0.2.0, and VASP is version 6.6.1, in our patched build r10. PET-MAD gives forces in two ways, as the gradient of its energy and by a quicker direct prediction, which needn't agree with it. This cell was quenched with the gradient, and the glasses in the method's own check against measurements with the direct forces. The optical permittivity is from r²SCAN in VASP.", "check_against_measurements": {"summary": "This method failed its check, against internal photoemission from one group on 12 channels and photoemission from seven groups on silicon. Between channels, a change in the insulator's conduction edge over the channel's valence edge was 0.68 eV off (root mean square), where 0.5 was allowed and predicting no change gives 0.70. A change of insulator was 0.69 eV off for electrons, against 0.64, and 0.87 for holes, against 0.92. Without silica, both were about twice as far off as predicting no change. Against internal photoemission, the conduction edges of insulators other than silica lay 0.5 eV too low on silicon, on average, and 0.5 eV too high on germanium. Barriers for holes were 0.7 eV too high on average, and Al₂O₃'s and HfO₂'s on silicon 0.9 to 2.3 eV too high. Nine of the alloy channels weren't compared, SiGe among them. The channel's gap, which the barrier for electrons subtracts, is unchecked, as are the density, the permittivity and the bonds.", "properties": {}}, "caveats": ["By our own rule, a cell is partly crystallised if its cations' strongest Bragg peak is over half a perfect crystal's. Glassy ones have 0.15 to 0.4 of it, and some lie between.", "The hybrid's gaps of these glasses can miss those of real films by about 2 eV either way. Silica's is 9.9 eV against a measured 8.9 (Afanas'ev and Stesmans, 2000)."], "quench_ps": 13.8, "partly_crystallised": false, "density_g_cm3": 3.056, "optical_permittivity_zz": 4.58, "gap_ev": {"r2scan": 3.144, "hse06": 4.116, "dielectric_dependent_pbe0": 4.593, "dielectric_dependent_pbe0_with_vibrations": 4.475}, "cations": {"B": {"anions_around": 3.125, "median_bond_angstrom": 1.379}, "Ti": {"anions_around": 4.969, "median_bond_angstrom": 1.892}}, "largest_force_left_ev_angstrom": 0.048, "structure_from_learned_potential": {"lattice_angstrom": [[11.467, 0.0, 0.0], [0.0, 11.467, 0.0], [0.0, 0.0, 11.467]], "sites_fractional": [["O", 0.9847, 0.2784, 0.3989], ["O", 0.3288, 0.189, 0.9005], ["O", 0.7539, 0.3638, 0.0399], ["Ti", 0.1066, 0.3724, 0.7184], ["O", 0.8032, 0.5215, 0.2266], ["Ti", 0.5899, 0.3737, 0.0388], ["Ti", 0.587, 0.8447, 0.5786], ["O", 0.3965, 0.798, 0.3535], ["Ti", 0.0671, 0.1701, 0.091], ["O", 0.3874, 0.3981, 0.489], ["O", 0.5378, 0.6751, 0.8447], ["O", 0.9779, 0.4174, 0.8055], ["N", 0.3109, 0.0556, 0.3666], ["O", 0.2242, 0.4347, 0.8759], ["O", 0.267, 0.3642, 0.6407], ["Ti", 0.1478, 0.9022, 0.6493], ["Ti", 0.6947, 0.3696, 0.5803], ["Ti", 0.3454, 0.0371, 0.5372], ["O", 0.7584, 0.1559, 0.8899], ["Ti", 0.6521, 0.6007, 0.9191], ["O", 0.0011, 0.917, 0.5822], ["B", 0.4192, 0.7221, 0.4426], ["Ti", 0.5954, 0.8807, 0.1747], ["Ti", 0.2899, 0.3229, 0.9714], ["O", 0.9142, 0.0557, 0.4517], ["O", 0.2902, 0.6997, 0.9242], ["O", 0.6143, 0.3107, 0.7077], ["O", 0.1031, 0.0859, 0.5211], ["Ti", 0.35, 0.8073, 0.0369], ["O", 0.5366, 0.0183, 0.2307], ["N", 0.6951, 0.9133, 0.4678], ["O", 0.3471, 0.6634, 0.1319], ["B", 0.3255, 0.1781, 0.3401], ["O", 0.3634, 0.198, 0.5588], ["N", 0.1521, 0.5446, 0.6771], ["O", 0.5332, 0.5413, 0.2814], ["Ti", 0.2802, 0.9006, 0.3134], ["O", 0.1822, 0.2816, 0.0807], ["B", 0.5981, 0.3399, 0.8219], ["N", 0.5793, 0.5416, 0.0662], ["O", 0.7526, 0.0633, 0.6548], ["B", 0.9431, 0.3031, 0.5104], ["N", 0.6637, 0.7542, 0.2633], ["O", 0.3336, 0.4481, 0.2601], ["O", 0.0235, 0.3353, 0.5907], ["Ti", 0.7713, 0.7985, 0.3796], ["Ti", 0.9982, 0.9684, 0.9327], ["Ti", 0.0134, 0.9113, 0.2178], ["B", 0.0027, 0.0168, 0.5219], ["N", 0.2179, 0.2489, 0.3374], ["O", 0.8182, 0.6896, 0.4832], ["O", 0.1678, 0.4874, 0.44], ["Ti", 0.4906, 0.3949, 0.3475], ["O", 0.5675, 0.326, 0.198], ["Ti", 0.2419, 0.588, 0.8287], ["Ti", 0.7332, 0.0254, 0.8092], ["O", 0.143, 0.0668, 0.9896], ["O", 0.9555, 0.6414, 0.6808], ["O", 0.7229, 0.9281, 0.0941], ["O", 0.3784, 0.5981, 0.7304], ["O", 0.2537, 0.9024, 0.5239], ["O", 0.3544, 0.9218, 0.9089], ["O", 0.057, 0.4604, 0.2196], ["O", 0.8281, 0.288, 0.5374], ["Ti", 0.1834, 0.4132, 0.3045], ["B", 0.0765, 0.65, 0.7076], ["O", 0.5585, 0.272, 0.9114], ["O", 0.1248, 0.8568, 0.3116], ["O", 0.9415, 0.5341, 0.0165], ["O", 0.1409, 0.7536, 0.6785], ["O", 0.4468, 0.7966, 0.7114], ["Ti", 0.4319, 0.9452, 0.7786], ["O", 0.734, 0.5125, 0.6171], ["B", 0.4525, 0.6867, 0.7624], ["O", 0.0781, 0.645, 0.8436], ["Ti", 0.0884, 0.161, 0.3762], ["O", 0.7905, 0.6128, 0.8281], ["O", 0.8871, 0.8663, 0.2915], ["Ti", 0.6764, 0.6072, 0.1893], ["O", 0.0959, 0.968, 0.7985], ["O", 0.5789, 0.9856, 0.8192], ["O", 0.485, 0.9785, 0.5899], ["O", 0.6705, 0.1494, 0.3942], ["Ti", 0.8048, 0.2087, 0.0352], ["O", 0.741, 0.6881, 0.0406], ["N", 0.9828, 0.8624, 0.0608], ["Ti", 0.423, 0.5363, 0.1501], ["O", 0.0531, 0.0801, 0.2304], ["Ti", 0.9192, 0.4458, 0.1422], ["O", 0.1287, 0.2199, 0.786], ["O", 0.7116, 0.156, 0.1462], ["O", 0.5051, 0.8184, 0.0641], ["O", 0.2875, 0.8966, 0.1529], ["O", 0.3394, 0.6457, 0.4839], ["Ti", 0.7572, 0.0608, 0.4964], ["Ti", 0.8201, 0.8322, 0.0204], ["Ti", 0.2686, 0.523, 0.5572], ["Ti", 0.8006, 0.6565, 0.6383], ["O", 0.9445, 0.2828, 0.114], ["B", 0.342, 0.3126, 0.5633], ["O", 0.4344, 0.2268, 0.3238], ["O", 0.9377, 0.1033, 0.0081], ["O", 0.291, 0.0203, 0.708], ["O", 0.6975, 0.7771, 0.6705], ["O", 0.5279, 0.7268, 0.4953], ["Ti", 0.5936, 0.1628, 0.2589], ["Ti", 0.9406, 0.5577, 0.8598], ["O", 0.6095, 0.3796, 0.4462], ["N", 0.8458, 0.9168, 0.8805], ["Ti", 0.2089, 0.0995, 0.8384], ["O", 0.6231, 0.4516, 0.862], ["O", 0.4058, 0.4056, 0.0398]]}, "structure_after_r2scan": {"lattice_angstrom": [[11.467, -0.026, -0.098], [-0.026, 11.531, -0.1], [-0.098, -0.1, 11.318]], "sites_fractional": [["O", 0.993, 0.2855, 0.4045], ["O", 0.345, 0.1667, 0.9477], ["O", 0.7424, 0.3518, 0.0432], ["Ti", 0.1229, 0.367, 0.7331], ["O", 0.7997, 0.5249, 0.2261], ["Ti", 0.579, 0.3706, 0.0301], ["Ti", 0.5884, 0.8454, 0.5772], ["O", 0.3912, 0.7966, 0.3554], ["Ti", 0.0639, 0.1731, 0.0921], ["O", 0.3945, 0.3965, 0.4896], ["O", 0.5402, 0.6635, 0.8334], ["O", 0.9873, 0.4145, 0.8057], ["N", 0.3089, 0.0553, 0.3695], ["O", 0.2262, 0.4426, 0.8778], ["O", 0.281, 0.3668, 0.6483], ["Ti", 0.1431, 0.8995, 0.6497], ["Ti", 0.698, 0.3813, 0.5688], ["Ti", 0.3446, 0.0396, 0.5421], ["O", 0.7344, 0.1453, 0.9096], ["Ti", 0.6562, 0.5958, 0.9117], ["O", 0.9949, 0.9205, 0.5846], ["B", 0.4188, 0.72, 0.4417], ["Ti", 0.6002, 0.8815, 0.1644], ["Ti", 0.2804, 0.3096, 0.964], ["O", 0.906, 0.0652, 0.4627], ["O", 0.2958, 0.713, 0.9068], ["O", 0.6148, 0.3158, 0.6886], ["O", 0.1021, 0.0826, 0.52], ["Ti", 0.35, 0.8083, 0.0316], ["O", 0.5426, 0.0151, 0.2312], ["N", 0.6914, 0.9149, 0.4661], ["O", 0.346, 0.6634, 0.1201], ["B", 0.3239, 0.1762, 0.3385], ["O", 0.3675, 0.199, 0.5587], ["N", 0.1534, 0.5413, 0.6765], ["O", 0.5308, 0.54, 0.2723], ["Ti", 0.2793, 0.9007, 0.3109], ["O", 0.1743, 0.288, 0.0785], ["B", 0.6011, 0.3466, 0.8045], ["N", 0.5746, 0.5364, 0.0549], ["O", 0.7419, 0.069, 0.6625], ["B", 0.9571, 0.3077, 0.5201], ["N", 0.6594, 0.7559, 0.2579], ["O", 0.3317, 0.4492, 0.2572], ["O", 0.0421, 0.31, 0.6055], ["Ti", 0.7688, 0.8003, 0.3776], ["Ti", 0.998, 0.9733, 0.9291], ["Ti", 0.0081, 0.9163, 0.2178], ["B", 0.9975, 0.0206, 0.5255], ["N", 0.2174, 0.2466, 0.331], ["O", 0.8143, 0.6937, 0.4821], ["O", 0.1731, 0.4788, 0.4442], ["Ti", 0.4875, 0.3938, 0.339], ["O", 0.5603, 0.3188, 0.1897], ["Ti", 0.2401, 0.5887, 0.8254], ["Ti", 0.726, 0.0217, 0.8152], ["O", 0.1434, 0.0568, 0.0069], ["O", 0.9542, 0.6287, 0.6728], ["O", 0.7273, 0.927, 0.0846], ["O", 0.376, 0.5898, 0.7216], ["O", 0.2508, 0.9053, 0.5293], ["O", 0.3426, 0.9355, 0.9072], ["O", 0.0551, 0.4677, 0.2229], ["O", 0.8416, 0.317, 0.5439], ["Ti", 0.1833, 0.4117, 0.3043], ["B", 0.0737, 0.6444, 0.7016], ["O", 0.5409, 0.2879, 0.887], ["O", 0.123, 0.8599, 0.3067], ["O", 0.934, 0.5278, 0.0154], ["O", 0.1316, 0.7504, 0.672], ["O", 0.4385, 0.7892, 0.7106], ["Ti", 0.4301, 0.9375, 0.7752], ["O", 0.7185, 0.5265, 0.6169], ["B", 0.4497, 0.6789, 0.7558], ["O", 0.0765, 0.6448, 0.8433], ["Ti", 0.0887, 0.1629, 0.3787], ["O", 0.7989, 0.6291, 0.829], ["O", 0.8828, 0.8732, 0.2933], ["Ti", 0.6715, 0.6061, 0.1853], ["O", 0.1027, 0.969, 0.8023], ["O", 0.5764, 0.968, 0.8245], ["O", 0.4833, 0.9747, 0.5955], ["O", 0.6592, 0.1546, 0.4105], ["Ti", 0.8011, 0.206, 0.0482], ["O", 0.7354, 0.6861, 0.0399], ["N", 0.9772, 0.8668, 0.0571], ["Ti", 0.4178, 0.534, 0.1404], ["O", 0.0423, 0.0834, 0.2325], ["Ti", 0.9175, 0.4464, 0.1474], ["O", 0.1724, 0.2297, 0.8262], ["O", 0.7235, 0.1535, 0.1708], ["O", 0.5055, 0.821, 0.0502], ["O", 0.2907, 0.8976, 0.1513], ["O", 0.3412, 0.6422, 0.4822], ["Ti", 0.749, 0.0618, 0.5035], ["Ti", 0.8209, 0.8275, 0.0076], ["Ti", 0.2777, 0.5219, 0.5621], ["Ti", 0.7987, 0.6621, 0.6397], ["O", 0.94, 0.2833, 0.126], ["B", 0.3508, 0.3139, 0.5662], ["O", 0.4323, 0.225, 0.3223], ["O", 0.9427, 0.1187, 0.9894], ["O", 0.2975, 0.0283, 0.7138], ["O", 0.6989, 0.7849, 0.6743], ["O", 0.5298, 0.7255, 0.4927], ["Ti", 0.5925, 0.1611, 0.2646], ["Ti", 0.9432, 0.5549, 0.858], ["O", 0.6159, 0.386, 0.4299], ["N", 0.8477, 0.9181, 0.8731], ["Ti", 0.2342, 0.0817, 0.8672], ["O", 0.6521, 0.4481, 0.8498], ["O", 0.3964, 0.401, 0.0352]]}, "run_times": ["r²SCAN and HSE06 on the channel's crystal in our DFT code (8 atoms): 40 s on 16 vCPUs (AMD EPYC).", "melt and quench of the insulator on the channel with PET-MAD, 10 runs (230 atoms): 564 to 1,484 s each on 16 vCPUs (AMD EPYC, Intel Xeon).", "r²SCAN relaxation of the stack in our DFT code, 10 runs (230 atoms): 189 to 808 s each on 16 vCPUs (AMD EPYC, Intel Xeon).", "melt, quench and vibrations of the glass with PET-MAD, on its energy's gradient, 6 runs (112 atoms): 3,371 to 3,524 s each on 4 vCPUs (AMD EPYC).", "r²SCAN relaxation of the glass in our DFT code, 6 runs (112 atoms): 253 to 934 s each on 16 vCPUs (AMD EPYC, Intel Xeon).", "levels of the glass in our DFT code, once with HSE06 and twice with dielectric-dependent PBE0, 6 runs (112 atoms): 354 to 699 s each on 16 vCPUs (AMD EPYC, Intel Xeon)."]}